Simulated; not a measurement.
{"formula": "ScMgZrAg", "space_group": "P4mm", "property": "relaxed structure and formation energy", "method": {"name": "r²SCAN", "program": "dft", "known_error": "On alloys and other crystals with few anions or none in our tests, it missed measured formation enthalpies by 0.05 eV per atom and volumes by 1.5% on average. Its competing phases and elements may have used any of our builds. Put on one zero, their energies agreed within 0.13 meV per atom in nine of ten, but about one magnetic run in fifty ended in another state."}, "notes": ["A learned potential took the relaxation's first steps, and DFT finished it. No distortion of lower symmetry was looked for, except any that an order of spins or orbitals brings, so the crystal may be unstable against one.", "The hull is built from a list of measured and predicted phases of these elements, in the same method. Most of those were relaxed by a learned potential and then loosely by DFT, which in a few left the potential's cell as it was.", "In our tests the cohesive energies of 22 transition metals missed by 0.4 eV per atom on average, and a compound carries its elements' errors in proportion.", "The states at the Fermi level are averaged over about 0.1 eV.", "Our list of phases has no other structure of this formula, so none was compared."], "structure": {"cell": {"a": 3.164, "c": 8.468}, "sites": [["Sc", "1a", 0, 0, 0], ["Mg", "1a", 0, 0, 0.455], ["Zr", "1b", 0.5, 0.5, 0.7369], ["Ag", "1b", 0.5, 0.5, 0.2377]], "relaxed_in": "r²SCAN", "before_relaxation": {"source": "a calculated one from the Alexandria database", "space_group": "P4mm", "cell": {"a": 3.18, "c": 8.451}, "sites": [["Sc", "1a", 0, 0, 0], ["Mg", "1a", 0, 0, 0.4591], ["Zr", "1b", 0.5, 0.5, 0.7394], ["Ag", "1b", 0.5, 0.5, 0.2406]]}}, "values": {"formation_energy_eV_per_atom": -0.114, "energy_above_hull_meV_per_atom": 39, "cohesive_energy_eV_per_atom": 3.69, "band_gap_eV": 0.0, "states_at_fermi_level_per_eV_per_atom": 0.84, "unenhanced_sommerfeld_coefficient_mJ_per_K2_per_mol_of_atoms": 1.98, "density_g_per_cm3": 5.26, "volume_Å3_per_atom": 21.19, "magnetic_order": "none", "dimensions_of_bonding": 3, "is_polar": true, "nearest_neighbours_Å": {"Mg–Ag": 2.9, "Sc–Ag": 3.01, "Sc–Zr": 3.16}, "neighbours": {"Sc": "4 Ag at 3.01 Å, 4 Zr at 3.16 Å and 4 Sc at 3.16 Å [cuboctahedron]", "Mg": "4 Ag at 2.90 Å, 4 Mg at 3.16 Å and 4 Zr at 3.27 Å [cuboctahedron]", "Zr": "4 Sc at 3.16 Å, 4 Zr at 3.16 Å and 4 Mg at 3.27 Å [cuboctahedron]", "Ag": "4 Mg at 2.90 Å, 4 Sc at 3.01 Å and 4 Ag at 3.16 Å [cuboctahedron]"}, "shortest_distances_of_other_pairs_Å": {"Sc–Mg": 3.85}, "lowest_mixture_of_other_formulas": [{"formula": "ScMgAg2", "space_group": "Fm-3m", "share_of_atoms": 0.391, "formation_energy_eV_per_atom": -0.263, "structure_is_from": "the Materials Project"}, {"formula": "ScMg2Zr", "space_group": "P4mm", "share_of_atoms": 0.304, "formation_energy_eV_per_atom": -0.057, "structure_is_from": "Alexandria"}, {"formula": "ScZr8", "space_group": "P6/mmm", "share_of_atoms": 0.196, "formation_energy_eV_per_atom": -0.02, "structure_is_by_analogy": true}, {"formula": "ScAg", "space_group": "Pm-3m", "share_of_atoms": 0.109, "formation_energy_eV_per_atom": -0.266, "structure_is_from": "the Materials Project"}], "energy_above_that_mixture_meV_per_atom": 39}, "notes_on_the_results": {"notes": ["The formation energy is relative to hcp Sc (ferromagnetic in r²SCAN, unlike the real metal; the moments lower that metal by about 40 meV per Sc atom), hcp Mg, ω-Zr (lower in r²SCAN than its usual form) and fcc Ag.", "No lower state came from starting with parallel or opposed spins. The first, coarse run had moments, which died in the relaxation."]}, "run_times": {"relaxation_and_ground_state": ["The learned potential PET-MAD, first guess at the structure, which DFT may not use (4 atoms): 13 s on 4 vCPUs (AMD EPYC).", "r²SCAN single point, 16 runs: from 7 s (4 atoms, 384 k-points, light settings) to 30 s (8 atoms, 192 k-points, spin-polarised, light settings) on 4 vCPUs (AMD EPYC), summing to 4.2 min.", "r²SCAN relaxation, 2 runs (4 atoms, 432 k-points, spin-polarised, 6 steps): 27 to 28 s each on 4 vCPUs (AMD EPYC).", "r²SCAN relaxation (4 atoms, 2,420 k-points, 4 steps): 14 s on 16 vCPUs (AMD EPYC).", "r²SCAN single point with band energies (4 atoms, 486 k-points, bands at 247 k-points): 19 s on 4 vCPUs (AMD EPYC).", "Together these used 26 vCPU-minutes."]}}